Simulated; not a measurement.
{"formula": "Ag5In2Ga4", "space_group": "C2/m", "property": "optical response and colour of a metal", "method": {"name": "r²SCAN", "program": "dft", "known_error": "In our tests on 21 metals, its reflectance near 633 nm missed the measured one by 4 percentage points in the median, but by 19 to 28 in copper, TiN and AuAl₂, and in an earlier test by 38 in VN."}, "notes": ["The spectrum is that of independent particles, without local fields or spin–orbit coupling. The free electrons' damping isn't calculated, but taken as 0.1 eV. The transitions between bands are smeared by 0.1 eV, and their lifetimes, which would smooth peaks and dips, are left out.", "A reflectance is a flat surface's at normal incidence, and the colour is that of its mirror reflection in daylight. They and ε are means over polarisations. The film is free-standing and has that mean ε, and the sunlight is AM1.5G. The sphere is far smaller than the wavelength, and a value for a range is a mean over photon energy.", "r²SCAN puts the filled d bands of Ag too high, so any transitions from them begin too low, in a true metal by some tenths of an eV.", "The lowest plasmon is taken as the first energy at which ε₁ rises through zero with an ε₂ under 2, or under 5 if that zero is sharp. The strongest peak of energy loss can lie far higher. Over 8 eV ε₁ often grazes zero, so the plasmon can be many eV wide, and another zero could have counted. Its energy hasn't been tested against measurement."], "values": {"unscreened_plasma_energy_of_free_electrons_eV": 6.02, "least_unscreened_plasma_energy_over_polarisations_eV": 5.63, "polarisation_of_plasmon_and_onset": "in the direction in which the crystal conducts best", "lowest_plasmon_eV": 10.98, "interband_onset_eV": null, "reflectance_percent": {"450 nm": 76, "550 nm": 77, "633 nm": 78, "650 nm": 78}, "permittivity_at_633_nm": {"ε1": -24, "ε2": 22}, "interband_ε2": {"0.5 eV": 111, "0.75 eV": 80, "1 eV": 70, "1.25 eV": 60, "1.5 eV": 36, "2 eV": 21, "3 eV": 8.5, "5 eV": 3.0}, "plasmonic_quality_−ε1/ε2_at_633_nm": 1.1, "colour_CIELAB": {"L*": 90, "a*": 0, "b*": 1, "C*": 1}, "sunlight_absorbed_by_an_opaque_piece_percent": 21, "daylight_through_a_10_nm_film_percent": 17, "width_of_hyperbolic_range_eV": 0.0, "absorption_of_a_small_sphere_in_water_um2_per_um3": {"400 to 700 nm": 10, "700 to 1350 nm": 2.1}, "mean_interband_ε2_from_800_to_2500_nm": 69}, "structure": {"cell": {"a": 11.508, "b": 5.707, "c": 7.267, "beta": 117.88}, "sites": [["Ag", "2a", 0, 0, 0], ["Ag", "8j", 0.1018, 0.2483, 0.402], ["In", "4i", 0.1601, 0, 0.7859], ["Ga", "4i", 0.2583, 0, 0.2537], ["Ga", "4i", 0.4233, 0, 0.0832]], "relaxed_in": "r²SCAN", "starting_structure": "a calculated one from the Alexandria database"}, "ground_state": {"method": "r²SCAN", "program": "dft", "energy_above_hull_meV_per_atom": 97, "magnetic_order": "none"}, "notes_on_the_results": {"notes": ["The free electrons' plasma energy is 6.02 eV (6.3 at 12° from a, 6.1 along b and 5.6 at 16° from c). The plasmon is given for light polarised in the direction in which the crystal conducts best. With the transitions between bands, the lowest plasmon lies at 10.98 eV, where that polarisation's ε₁ rises through zero and ε₂, with the free electrons' part, is 1.0.", "For light polarised in the direction in which the crystal conducts best, the ε₂ of the transitions between bands is already over 1 at 0.3 eV, the lowest energy that is looked at, so no onset is given. A clear window, in which it stays under 1 just above the plasmon, is looked for only where the plasmon lies under 5 eV.", "At 633 nm, depending on the polarisation, the reflectance runs from 72 to 81%, a contrast of 9 points.", "The absorption of a small sphere of it in water has no strong, clear peak between 0.5 and 5 eV, but rises to 178 μm² per μm³ by 5 eV. The sphere's plasmon needs ε₁ near −3.5 and a small ε₂."]}, "run_times": {"this_property": ["r²SCAN single point with independent-particle optics (11 atoms, 300 k-points, 151 bands, k·p interpolation between the k-points): 44 s on 16 vCPUs (AMD EPYC)."]}}